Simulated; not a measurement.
{"material": "amorphous As₁₉Ge₆Te₆₈Se₇", "family": "selector and phase-change alloys", "design": {"base": "Te", "second": "Ge", "second_percent": 6, "third": "Se", "third_percent": 7, "fourth": "As", "fourth_percent": 19}, "nominal_atomic_percent": {"As": 19.0, "Ge": 6.0, "Se": 7.0, "Te": 68.0}, "method": "One cell of this glass, which learned potentials quenched from the melt and DFT then relaxed. One cell's values scatter about the glass's. The melts were cooled under a load, which was chosen to bring six trial glasses near their measured densities. So fast a quench leaves more disorder than a real glass has, and the composition may really crystallise or unmix. VASP then calculated the cells in r²SCAN+rVV10 at one k-point, without spin. A cell counts as relaxed if no force is over 0.15 eV/Å. A learned potential proposes how the ions follow a strain or a field, and directions in which it slides are pinned. That can leave one cell's modulus a fifth too high. The moduli are Voigt's averages, an upper bound. Neighbours are counted within 0.4 Å of the sum of their covalent radii but not across four-membered rings, and their means are over the atoms. The mean bond length averages each kind of bond's median. The formation energy is from the elements' crystals and molecules, whose runs had their own cutoff and k-meshes, with no correction. The electrons' responses are plain r²SCAN's. The spectrum is of independent electrons on a finer mesh, with the empty bands raised by HSE06's shift. Tauc's line is fitted where α is 100,000 to 400,000 per cm. The index is at 1550 nm, from that spectrum alone. The index leaves out the defects' absorption, below the Tauc gap or under 0.25 eV in r²SCAN. A nearly gapless cell's index can be a fifth from the others'.", "check_against_measurements": {"summary": "Against measurements on chalcogenide films and glasses, this method's mean error, and its root-mean-square error in a change, were: density 3% low and 4% (32 cases, and 1 with no value); Young's modulus 14% low and 20% (32 cases); index 7% high and 11% (18 cases); dielectric constant κ 4% high and 24% (8 cases, and 2 with no value); Tauc gap 22% low and 29% (27 cases). Over amorphous materials of all sorts, they were 1% high and 2% for 50 bond lengths, and 1% high and 13% for 53 coordination numbers. Between like materials the Tauc gap did no better than predicting no change. There were too few cases to judge dielectric constant κ. No formation energy or thermal conductivity was compared.", "properties": {"density": {"bar": "met", "least_change_taken_as_resolved": "10%"}, "Young's modulus": {"bar": "missed, with an error in a change of 20%, against a bar of 13% and 44% for predicting no change", "least_change_taken_as_resolved": "22%"}, "refractive index": {"bar": "missed, with an error in a change of 11%, against a bar of 3.5% and 22% for predicting no change", "least_change_taken_as_resolved": "13%"}, "mean bond length": {"bar": "missed, with an error in a change of 2.7% among films, against a bar of 2% and 22% for predicting no change", "least_change_taken_as_resolved": "4%"}, "mean coordination number": {"bar": "missed, with an error in a change of 13% (15% among films), against a bar of 10% and 69% for predicting no change", "least_change_taken_as_resolved": "17%"}}, "failed": {"Tauc gap, between like materials": "an error in a change of 29%, against a bar of 9% and 24% for predicting no change"}}, "atoms_in_the_cell": {"As": 20, "Ge": 6, "Se": 7, "Te": 70}, "density_g_per_cm3": 5.413, "youngs_modulus_gpa": 19.593, "mean_coordination": 2.505, "mean_bond_length_angstrom": 2.699, "formation_energy_ev_per_atom": 0.092, "refractive_index": 4.573, "tauc_gap_ev": 0.648, "bulk_modulus_gpa": 15.167, "shear_modulus_gpa": 7.625, "electronic_dielectric_constant": 18.049, "hse06_gap_between_levels_at_gamma_ev": 0.618, "failures": [], "structure_from_the_learned_potential": {"cubic_cell_side_angstrom": 15.003, "positions_angstrom": {"As": [[3.636, 10.294, 4.597], [6.793, 8.872, 5.969], [0.012, 7.766, 5.805], [8.006, 0.987, 8.2], [13.588, 2.89, 12.402], [8.198, 2.015, 5.927], [9.029, 10.0, 8.265], [11.989, 13.77, 11.921], [13.89, 6.699, 14.241], [1.766, 0.751, 3.756], [11.483, 12.771, 9.68], [13.184, 10.272, 8.041], [1.294, 0.493, 13.578], [5.395, 5.134, 0.544], [6.559, 11.648, 13.698], [10.922, 14.847, 3.605], [12.021, 6.368, 0.862], [12.153, 2.046, 0.917], [9.011, 12.219, 7.129], [4.868, 0.554, 5.681]], "Ge": [[8.48, 7.109, 5.289], [11.998, 13.999, 5.674], [7.285, 10.263, 2.227], [0.043, 7.004, 8.161], [11.763, 4.6, 12.564], [0.21, 0.676, 7.189]], "Se": [[6.057, 9.791, 0.15], [12.564, 6.787, 12.245], [14.385, 14.125, 5.529], [10.804, 4.573, 14.793], [13.604, 1.513, 8.666], [5.4, 4.9, 11.638], [13.741, 12.466, 8.916]], "Te": [[4.266, 1.437, 3.211], [0.673, 6.846, 1.843], [7.962, 2.291, 1.45], [5.356, 8.411, 3.815], [13.155, 5.219, 8.303], [8.379, 5.685, 7.465], [8.217, 0.965, 11.718], [9.25, 8.345, 1.931], [14.972, 13.327, 14.357], [0.291, 10.366, 6.222], [13.584, 11.275, 3.337], [3.864, 14.783, 13.672], [3.703, 9.169, 11.016], [6.618, 13.692, 0.34], [2.285, 9.996, 8.551], [2.868, 8.504, 0.389], [2.524, 12.898, 1.706], [7.738, 11.176, 5.012], [0.576, 2.035, 1.765], [3.335, 3.474, 0.707], [11.368, 11.478, 5.761], [8.441, 14.848, 4.432], [3.812, 2.54, 7.095], [2.125, 14.41, 8.467], [10.055, 9.286, 14.483], [4.381, 6.535, 13.536], [13.359, 5.294, 2.804], [10.022, 12.651, 13.145], [10.991, 1.139, 11.241], [1.133, 2.597, 5.608], [2.675, 5.323, 3.033], [8.759, 12.511, 1.605], [10.936, 0.019, 7.82], [0.541, 14.891, 11.126], [1.158, 9.246, 13.319], [13.646, 9.655, 14.484], [2.309, 5.846, 8.657], [0.091, 4.227, 14.028], [4.109, 12.106, 12.56], [1.04, 10.62, 2.227], [9.718, 4.338, 10.968], [1.47, 5.714, 11.384], [15.0, 3.451, 10.142], [10.961, 7.71, 4.813], [13.742, 14.902, 1.606], [12.043, 11.832, 1.074], [7.964, 8.07, 13.084], [5.504, 4.341, 4.833], [4.605, 10.83, 7.009], [6.876, 10.457, 9.687], [9.312, 7.114, 10.837], [2.53, 7.119, 5.526], [5.977, 7.808, 10.117], [14.645, 8.888, 9.927], [10.644, 2.577, 6.685], [3.01, 13.717, 5.895], [7.522, 5.671, 3.317], [6.625, 13.764, 8.225], [6.109, 2.655, 8.931], [11.664, 2.37, 3.553], [7.025, 3.65, 14.125], [5.008, 0.953, 11.089], [11.501, 7.359, 7.53], [8.132, 13.286, 10.974], [0.98, 12.161, 11.857], [9.924, 0.785, 0.252], [4.828, 12.301, 3.306], [3.369, 3.298, 11.432], [10.896, 10.22, 10.153], [5.65, 6.028, 7.113]]}}, "structure_relaxed_by_dft": {"cubic_cell_side_angstrom": 15.188, "positions_angstrom": {"As": [[3.674, 10.637, 4.501], [6.782, 9.034, 6.09], [0.088, 7.969, 5.763], [8.13, 0.947, 8.423], [13.799, 2.906, 12.322], [8.259, 1.919, 6.104], [9.28, 9.913, 8.44], [12.193, 13.889, 12.053], [14.163, 6.551, 14.279], [1.834, 0.902, 3.881], [11.601, 12.926, 9.781], [13.411, 10.454, 8.174], [1.359, 0.621, 13.752], [5.427, 4.972, 0.748], [6.716, 11.827, 13.817], [11.068, 14.975, 3.721], [12.158, 6.307, 0.646], [12.294, 1.909, 0.927], [9.298, 12.156, 7.301], [4.981, 0.608, 5.757]], "Ge": [[8.521, 7.256, 5.447], [12.144, 14.245, 5.821], [7.435, 10.192, 1.962], [0.114, 7.093, 8.112], [11.894, 4.558, 12.552], [0.212, 0.725, 7.287]], "Se": [[5.942, 10.007, 0.115], [12.778, 6.743, 12.319], [14.538, 14.394, 5.623], [11.019, 4.437, 14.824], [13.825, 1.536, 8.815], [5.434, 4.911, 11.932], [13.904, 12.659, 9.066]], "Te": [[4.296, 1.566, 3.197], [0.461, 6.797, 1.89], [8.088, 2.248, 1.696], [5.591, 8.863, 3.716], [13.33, 5.388, 8.261], [8.481, 5.699, 7.532], [8.348, 0.822, 11.977], [9.459, 8.455, 1.867], [15.187, 13.654, 14.557], [0.258, 10.573, 6.273], [13.77, 11.226, 3.373], [3.925, 15.054, 13.925], [3.712, 9.518, 11.094], [6.746, 13.815, 0.327], [2.253, 10.215, 8.63], [2.598, 8.568, 0.348], [2.403, 13.018, 1.571], [7.886, 11.286, 5.242], [0.591, 1.941, 1.797], [3.307, 3.327, 0.856], [11.546, 11.684, 5.847], [8.59, 14.934, 4.6], [3.951, 2.511, 7.229], [2.151, 14.628, 8.533], [10.007, 9.481, 14.549], [4.517, 6.37, 13.872], [13.298, 5.34, 2.795], [10.256, 12.824, 13.356], [11.154, 1.106, 11.622], [1.181, 2.699, 5.754], [2.573, 5.533, 3.184], [8.672, 12.55, 1.8], [11.063, 0.045, 7.961], [0.63, 15.179, 11.308], [1.036, 9.605, 13.508], [13.571, 9.704, 14.415], [2.388, 5.983, 8.707], [0.073, 4.137, 14.092], [4.19, 12.398, 12.827], [1.154, 10.632, 2.213], [9.684, 4.32, 11.132], [1.559, 5.821, 11.4], [0.116, 3.515, 10.097], [10.989, 8.017, 4.969], [13.915, 15.007, 1.749], [12.643, 11.781, 0.88], [8.036, 8.097, 13.208], [5.522, 4.492, 4.972], [4.496, 11.347, 6.965], [6.977, 10.467, 9.571], [9.264, 7.073, 10.954], [2.625, 7.37, 5.495], [5.891, 7.966, 10.366], [14.965, 8.971, 9.924], [10.726, 2.558, 6.745], [3.143, 13.885, 5.969], [7.469, 5.955, 3.399], [6.737, 13.949, 8.449], [6.195, 2.629, 9.146], [11.826, 2.321, 3.531], [7.158, 3.61, 14.561], [5.055, 0.979, 11.317], [11.741, 7.609, 7.615], [8.279, 13.393, 11.107], [1.084, 12.492, 12.009], [9.949, 0.696, 0.385], [4.727, 12.721, 3.301], [3.395, 3.338, 11.494], [11.114, 10.367, 10.319], [5.774, 6.083, 7.276]]}}, "run_times": ["melt and quench on a learned NEP in LAMMPS, and an anneal on PET-MAD-S 1.6, 6 runs (97 to 103 atoms): 969 to 1,977 s each on 4 vCPUs (AMD EPYC).", "r²SCAN+rVV10 relaxation in VASP, 6 runs (97 to 103 atoms): 747 to 3,334 s each on 16 vCPUs (AMD EPYC).", "r²SCAN response to a field in VASP, 3 runs (97 to 103 atoms): 3,437 to 6,489 s each on 16 vCPUs (AMD EPYC, Intel Xeon).", "r²SCAN+rVV10 elastic constants in VASP, 6 runs (97 to 103 atoms): 1,403 to 2,009 s each on 16 vCPUs (AMD EPYC, Intel Xeon).", "HSE06 levels in VASP, 4 runs (97 to 103 atoms): 189 to 329 s each on 16 vCPUs (AMD EPYC, Intel Xeon).", "r²SCAN optical spectrum in VASP, 4 runs (97 to 103 atoms): 540 to 1,028 s each on 16 vCPUs (AMD EPYC, Intel Xeon).", "r²SCAN+rVV10 force constants in VASP (103 atoms): 908 s on 16 vCPUs (AMD EPYC).", "r²SCAN response to a field in VASP, with no result: 145 s on 16 vCPUs (AMD EPYC)."]}